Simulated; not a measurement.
{"formula": "Ca2GeSiN4", "space_group": "I-4", "property": "point defect", "of": {"defect": "Sb on Ge's site"}, "method": {"name": "HSE06 supercell at one k-point, with the atoms held where r²SCAN left them after a search in PBEsol, and corrected for its size", "program": "VASP 6.6.1, with our DFT code for the band gap and the permittivities, and pydefect 0.10.1 for the correction"}, "notes": ["Charges from +1 to −3 were calculated, in a supercell of 64 atoms whose images lie 10.3 Å apart. There, at one mean-value k-point, away from Γ, VASP relaxed 14 defect structures with PBEsol, and then, with r²SCAN, the best at each charge that the defect held. A relaxation stops, often at its first step in the second functional, once it is predicted to gain under 4 meV more in the first or 8 meV in the second, and that gain is counted. One that runs out of steps may have up to 50 meV left. The size correction (after Kumagai and Oba) uses a static permittivity of 11 to 21 by axis.", "Only the nearest neighbours are listed, so longer bonds may be left out.", "The remaining notes are on the crystal's structure and ground state.", "The gap in r²SCAN is typically 20 to 30% too narrow, by our tests."], "caution": "Some of these results are doubtful; see the notes after them.", "values": {"host_band_gap_eV": 5.01, "stable_charges": null, "transition_levels": [{"charges": "+1/-1", "above_valence_band_eV": 3.13, "below_conduction_band_eV": 1.88}, {"charges": "-1/-3", "above_valence_band_eV": null, "below_conduction_band_eV": null}]}, "structure": {"cell": {"a": 5.327, "c": 7.068}, "sites": [["Ca", "2a", 0, 0, 0], ["Ca", "2c", 0, 0.5, 0.25], ["Ge", "2b", 0, 0, 0.5], ["Si", "2d", 0, 0.5, 0.75], ["N", "8g", 0.1591, 0.2599, 0.6295]], "relaxed_in": "r²SCAN", "starting_structure": "a calculated one from the Open Quantum Materials Database"}, "ground_state": {"method": "r²SCAN", "program": "our DFT code", "energy_above_hull_meV_per_atom": 16, "magnetic_order": "none"}, "notes_on_the_results": {"notes": ["VASP then ran HSE06 on five of the defect's structures and on the perfect cell, with the atoms held. Those are the states that were stable in r²SCAN or might become so, and the hybrid hasn't tested any other charge. The valence-band top is the perfect cell's highest level, moved by r²SCAN's step from its k-point to the true top, and the gap of 5.0 eV is HSE06's by our DFT code.", "The study in r²SCAN has these doubts. At a charge of −3, but for the move of the conduction-band bottom to HSE06's, electrons are bound hardly more deeply than in the perfect crystal, if at all, and may lie on the host. So that charge isn't counted. Whether a charge more negative than −1 is stable isn't known, since that turns on an energy that this method can't give. The hybrid ran only on its structures, so a level beside a charge of −3 isn't settled here either.", "As the Fermi level rises through the gap, the defect's charge seems to go from +1 to −1, then −3. (+1/−1) lies 3.13 eV above the valence-band top and 1.88 eV below the conduction-band bottom. It takes more than one electron at once (negative U), and there the charge 0 lies 0.25 eV higher. (−1/−3) isn't settled, and came out 4.55 eV above the valence-band top and 0.45 eV below the conduction-band bottom. It takes more than one electron at once (negative U), and there the charge −2 lies 0.30 eV higher.", "Counting from the valence-band top, the study from r²SCAN's energies, in the same gap, has (+1/−1) at 3.07 eV; (−1/−3) at 4.49 eV. Not all of that study's levels are settled.", "At a charge of +1, it has 4 N at 1.98 Å, where Ge had 4 N at 1.86 Å. At a charge of −1, it has 4 N at 2.07 to 2.15 Å, where Ge had 4 N at 1.86 Å, and lies 0.5 Å off the site. At a charge of −3, it has 4 N at 2.25 to 2.29 Å, where Ge had 4 N at 1.86 Å.", "HSE06 often makes so wide a gap too narrow, by a few tenths of an eV or, in the widest, by over 2 eV, so levels may lie further from one edge or both than is given, and one just inside the true gap may be missed.", "The remaining notes are on the crystal's structure and ground state.", "The crystal lies 16 meV per atom above another structure of this formula, one from our own calculations in space group Pc."], "on_the_method": {"known_error": "Twenty donors' levels were 0.13 eV from measured ones on average, but the eight deeper than 0.1 eV were 0.3 off and the worst 1.2."}}, "run_times": {"this_property": ["Our DFT code, r²SCAN single point (8 atoms, 108 k-points): 5 s on 4 vCPUs (AMD EPYC).", "Our DFT code, HSE06 single point with band energies (8 atoms, 4×4×4 k-mesh, bands at 2 k-points): 15 s on 16 vCPUs (AMD EPYC).", "Our DFT code, r²SCAN single point with band energies (8 atoms, 6×6×6 k-mesh, bands at 4 k-points): 7 s on 4 vCPUs (AMD EPYC).", "Our DFT code, r²SCAN DFPT Γ-point phonons, permittivity and Born charges with their ground state (8 atoms, 108 k-points, further k-points of its own for the field's response): 13 s on 16 vCPUs (AMD EPYC).", "pydefect, finite-size charge corrections, 19 runs: 2 to 3 s each on 4 vCPUs, summing to 40 s.", "Its runs, timed or not, include those on the perfect crystal, and the semilocal search for the defect's structures."]}}